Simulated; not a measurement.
{"formula": "CsCdAuS2", "space_group": "Cmme", "property": "each d shell's own U and V, and the gap and moments with them", "method": {"name": "linear response for U and V, starting from the crystal as relaxed in r²SCAN+rVV10", "program": "dft", "settings": {"element": "Au"}, "run_in": "PBEsol+U+V", "as_run": ["Linear response in the DFT code, in PBEsol, gives this crystal no U. Au has a full d shell, with every orbital at least 88% filled, and a full shell barely responds to a shift of its levels, so that a U from it would mean nothing."], "in_general": "U, the repulsion within a d shell, and V, that with the ligands' p shells, come from their occupations' response to shifted levels, self-consistently in PBEsol, on the ground state's structure and magnetic order. A U belongs to its functional and orbitals, here the 2+ ions'. Gaps missed measured ones by 0.7 eV on average. A 3d oxide's valence top can be falsely O p, as in LiCoO₂. The DFT code calculates the states, their responses and each U and V. Our own scripts take means, gaps and orbitals' shares from its outputs, and the middle of any V that it gives only as a range."}, "structure": {"cell": {"a": 6.532, "b": 13.949, "c": 6.056}, "sites": [["Cs", "4g", 0, 0.25, 0.2713], ["Cd", "4a", 0.25, 0, 0], ["Au", "4d", 0, 0, 0.5], ["S", "8m", 0, 0.1103, 0.7869]], "relaxed_in": "r²SCAN+rVV10", "starting_structure": "a measured one from the Crystallography Open Database"}, "values": {"mean_U_by_linear_response_in_eV": null, "mean_V_to_the_ligands_by_linear_response_in_eV": null, "band_gap_by_PBEsol+U+V_in_eV": null, "largest_moment_of_an_atom_by_PBEsol+U+V_in_μB": null, "d_share_of_the_valence-band_top_by_PBEsol+U+V_in_%": null}, "notes_on_the_results": {"notes": ["Linear response in the DFT code, in PBEsol, gives this crystal no U. Au has a full d shell, with every orbital at least 88% filled, and a full shell barely responds to a shift of its levels, so that a U from it would mean nothing."]}, "run_times": {"this_calculation": ["PBEsol+U+V ground state (10 atoms, 6 k-points): 3 s on 16 vCPUs (Intel Xeon)."]}}